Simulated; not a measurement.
{"formula": "MgMnB14", "space_group": "Imma", "property": "Bader charges", "method": {"name": "r²SCAN, with Bader's analysis of the density", "program": "our DFT code", "known_error": "In our tests on over 100 crystals, our DFT code's and VASP's mean charges of an element differed by 0.01 e in the median, and by about 0.3 e at most, in perchlorates, where our DFT code's match a calculation with all the electrons."}, "notes": ["Sites are numbered by element in the order of the structure's list, and are given only where an element's atoms differ by 0.05 e or more.", "A Bader charge is not an oxidation state: in a salt it's usually smaller, and in an alloy it also counts how the atoms share the space.", "Our own script averages the atoms' charges, and gives any maximum of the density on a bond between two like atoms of a non-metal or metalloid to those atoms.", "The remaining notes are on the crystal's structure and ground state.", "r²SCAN can choose the wrong magnetic order, or give one to a crystal that really has none."], "caution": "The crystal's structure or ground state is in some doubt; see the notes after the results.", "structure": {"cell": {"a": 5.924, "b": 10.414, "c": 8.118}, "sites": [["Mg", "4e", 0, 0.25, 0.637], ["Mn", "4c", 0.25, 0.25, 0.25], ["B", "8h", 0, 0.0833, 0.1745], ["B", "8h", 0, 0.1408, 0.3818], ["B", "8h", 0, 0.1665, 0.973], ["B", "16j", 0.1571, 0.0642, 0.8369], ["B", "16j", 0.2469, 0.0789, 0.0454]], "relaxed_in": "r²SCAN", "starting_structure": "a calculated one from the Alexandria database"}, "values": {"mean_charges_e": {"Mg": 1.72, "Mn": 1.12, "B": -0.2}, "charges_of_unlike_sites_e": {"B1": -0.26, "B2": -0.45, "B3": -0.09, "B4": -0.21, "B5": -0.1}, "mean_basin_volumes_Å3": {"Mg": 5.8, "Mn": 8.4, "B": 7.9}}, "ground_state": {"method": "r²SCAN", "program": "our DFT code", "energy_above_hull_meV_per_atom": 32, "magnetic_order": "antiferromagnetic"}, "notes_on_the_results": {"notes": ["The remaining notes are on the crystal's structure and ground state.", "Calculated moments can open a gap as narrow as this crystal's in one that is really a metal, as r²SCAN's do in TaSe₂, though a real gap may also be wider."]}, "run_times": {"this_property": ["Our DFT code, r²SCAN single point with Bader charges (32 atoms, 160 k-points, spin-polarised): 60 s on 16 vCPUs (Intel Xeon)."]}}